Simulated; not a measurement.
{"formula": "Mo10Si5P", "space_group": "I422", "property": "optical response and colour of a metal", "method": {"name": "r²SCAN", "program": "dft", "known_error": "In our tests on 21 metals, its reflectance near 633 nm missed the measured one by 4 percentage points in the median, but by 19 to 28 in copper, TiN and AuAl₂, and in an earlier test by 38 in VN."}, "notes": ["The spectrum is that of independent particles, without local fields or spin–orbit coupling. The free electrons' damping isn't calculated, but taken as 0.1 eV. The transitions between bands are smeared by 0.1 eV, and their lifetimes, which would smooth peaks and dips, are left out.", "A reflectance is a flat surface's at normal incidence, and the colour is that of its mirror reflection in daylight. They and ε are means over polarisations. The film is free-standing and has that mean ε, and the sunlight is AM1.5G. The sphere is far smaller than the wavelength, and a value for a range is a mean over photon energy. The dip is the lowest clear local minimum from 390 to 750 nm, and its place is only rough.", "The lowest plasmon is taken as the first energy at which ε₁ rises through zero with an ε₂ under 2, or under 5 if that zero is sharp. The strongest peak of energy loss can lie far higher. Over 8 eV ε₁ often grazes zero, so the plasmon can be many eV wide, and another zero could have counted. Its energy hasn't been tested against measurement."], "values": {"unscreened_plasma_energy_of_free_electrons_eV": 3.47, "polarisation_of_plasmon_and_onset": "none, as they are those of the mean ε", "lowest_plasmon_eV": 22.4, "interband_onset_eV": null, "reflectance_percent": {"450 nm": 56, "550 nm": 53, "633 nm": 55, "650 nm": 55}, "permittivity_at_633_nm": {"ε1": 1.5, "ε2": 23}, "dip_in_reflectance": {"wavelength_nm": 540, "reflectance_percent": 53}, "interband_ε2": {"0.5 eV": 93, "0.75 eV": 80, "1 eV": 61, "1.25 eV": 47, "1.5 eV": 32, "2 eV": 22, "3 eV": 20, "5 eV": 12}, "colour_CIELAB": {"L*": 78, "a*": 1, "b*": -2, "C*": 3}, "sunlight_absorbed_by_an_opaque_piece_percent": 38, "daylight_through_a_10_nm_film_percent": 19, "width_of_hyperbolic_range_eV": 0.0, "absorption_of_a_small_sphere_in_water_um2_per_um3": {"400 to 700 nm": 11, "700 to 1350 nm": 3.9}, "mean_interband_ε2_from_800_to_2500_nm": 61}, "structure": {"cell": {"a": 9.617, "c": 4.886}, "sites": [["Mo", "4c", 0, 0.5, 0], ["Mo", "16k", 0.0764, 0.2223, 0.2524], ["Si", "2a", 0, 0, 0], ["Si", "8j", 0.1671, 0.6671, 0.25], ["P", "2b", 0, 0, 0.5]], "relaxed_in": "r²SCAN", "starting_structure": "a calculated one from the Materials Project"}, "ground_state": {"method": "r²SCAN", "program": "dft", "energy_above_hull_meV_per_atom": 44, "magnetic_order": "none"}, "notes_on_the_results": {"notes": ["The mean ε₁ first rises through zero at 1.88 eV, but with an ε₂ of 23 that is too damped to count as a plasmon. The lowest zero that is sharp, or has little loss, is the plasmon at 22.40 eV.", "The mean ε₂ of the transitions between bands is already over 1 at 0.3 eV, the lowest energy that is looked at, so no onset is given. A clear window, in which it stays under 1 just above the plasmon, is looked for only where the plasmon lies under 5 eV.", "At 633 nm, by axis, ε is 2.9 + 21i across c and −1.2 + 25i along c. Depending on the polarisation, it reflects 53% across c and 58% along c, a contrast of 5 points.", "The absorption of a small sphere of it in water has no strong, clear peak between 0.5 and 5 eV, but rises to 43 μm² per μm³ by 5 eV. The sphere's plasmon needs ε₁ near −3.5 and a small ε₂.", "From 4.39 eV to 5.91 eV, ε₁ is negative for one polarisation and positive for another, and that is the widest of several such stretches. But to count as hyperbolic it has to be larger in size than ε₂ in both, and no such range is 0.05 eV wide. Within that stretch it comes nearest at 4.81 eV, where ε is −2.1 + 12i across c and 1.9 + 11i along c."]}, "run_times": {"this_property": ["r²SCAN single point with independent-particle optics (16 atoms, 320 k-points, 80-point k-mesh for the optics, 205 bands, k·p interpolation between the k-points): 2.1 min on 4 vCPUs (AMD EPYC)."]}}